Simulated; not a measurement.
{"formula": "Rb4Th2(P2Se6)3", "space_group": "P-1", "property": "spin–orbit splittings at the band edges", "method": {"name": "r²SCAN with spin–orbit coupling", "program": "dft", "known_error": "In our tests on 11 semiconductors with no atom heavier than tellurium, r²SCAN's split-off energies were typically 5% under the measured ones (in Carrier and Wei, arXiv:cond-mat/0403409), while its gaps are usually too narrow, and its spin splittings have had only one test against measurement (Sakano et al., arXiv:1205.3005)."}, "notes": ["The bands, and so the gap, were made self-consistent with spin–orbit coupling, with no atom moved.", "The crystal has an inversion, which with time reversal keeps every level twofold, so no band's spins are split.", "Coordinates of k are in the reciprocal axes of the conventional cell.", "The remaining notes are on the crystal's structure and ground state.", "A measured crystal that otherwise matches it is reported with a distortion to a lower symmetry, which the calculated one lacks.", "The gap in r²SCAN+rVV10 is typically 20 to 30% too narrow, by our tests."], "values": {"r²SCAN_gap_without_the_coupling_eV": 1.8, "r²SCAN_gap_with_the_coupling_eV": 1.79, "valence_top_at": "near k = (0, 0, 0.33)", "conduction_bottom_at": "near k = (0.25, −0.21, 0.21)", "valence_spin_splitting_meV": 0, "valence_spin_splitting_coefficient_α_eV_Å": 0, "conduction_spin_splitting_meV": 0, "conduction_spin_splitting_coefficient_α_eV_Å": 0}, "structure": {"cell": {"a": 10.3, "b": 10.546, "c": 16.693, "alpha": 90.4, "beta": 107.74, "gamma": 91.85}, "sites": [["Rb", "2i", 0.0239, 0.2521, 0.0321], ["Rb", "2i", 0.2585, 0.3186, 0.3705], ["Rb", "2i", 0.296, 0.8296, 0.6522], ["Rb", "2i", 0.4541, 0.7394, 0.9597], ["Th", "2i", 0.1948, 0.7755, 0.2784], ["Th", "2i", 0.2266, 0.2813, 0.6705], ["P", "2i", 0.0444, 0.9579, 0.7739], ["P", "2i", 0.0704, 0.5764, 0.4906], ["P", "2i", 0.2154, 0.085, 0.8512], ["P", "2i", 0.2739, 0.5695, 0.1218], ["P", "2i", 0.4599, 0.4948, 0.2152], ["P", "2i", 0.4911, 0.9285, 0.4466], ["Se", "2i", 0.0053, 0.9419, 0.351], ["Se", "2i", 0.0126, 0.2454, 0.4858], ["Se", "2i", 0.0313, 0.5647, 0.3518], ["Se", "2i", 0.0996, 0.7644, 0.7789], ["Se", "2i", 0.1105, 0.2711, 0.8271], ["Se", "2i", 0.1139, 0.0019, 0.1673], ["Se", "2i", 0.1237, 0.5171, 0.1871], ["Se", "2i", 0.2448, 0.4886, 0.0001], ["Se", "2i", 0.2734, 0.0296, 0.9793], ["Se", "2i", 0.2725, 0.5155, 0.5657], ["Se", "2i", 0.2945, 0.1129, 0.5379], ["Se", "2i", 0.2959, 0.7768, 0.1279], ["Se", "2i", 0.3574, 0.4507, 0.8195], ["Se", "2i", 0.3692, 0.7668, 0.4687], ["Se", "2i", 0.3741, 0.0831, 0.7886], ["Se", "2i", 0.3789, 0.0112, 0.3269], ["Se", "2i", 0.4181, 0.2947, 0.2186], ["Se", "2i", 0.468, 0.6175, 0.3277]], "relaxed_in": "r²SCAN+rVV10", "starting_structure": "a measured one from the Crystallography Open Database"}, "ground_state": {"method": "r²SCAN+rVV10", "program": "dft", "energy_above_hull_meV_per_atom": 0, "magnetic_order": "none"}, "notes_on_the_results": {"notes": ["Without the coupling, neither edge is a threefold level that lies clear of the other bands, so no split-off energy is given.", "The remaining notes are on the crystal's structure and ground state.", "The crystal's relaxation began in space group P1 with 60 atoms in the primitive cell, and ended within 0.03 Å of the higher symmetry of space group P-1."]}, "run_times": {"this_property": ["r²SCAN single point (60 atoms, 9 k-points): 5 s on one H100 GPU.", "r²SCAN single point (60 atoms, 24 k-points): 73 s on 16 vCPUs (Intel Xeon).", "r²SCAN single point with band energies, 3 runs (60 atoms, 9 k-points): from 73 s (bands at 23 k-points) to 3.4 min (bands at 15 k-points) on 16 vCPUs (AMD EPYC), summing to 6.9 min.", "r²SCAN+SOC single point with band energies (60 atoms, 9 k-points, with a search for the band edges over many further k-points): 5.2 min on 16 vCPUs (AMD EPYC).", "Together these used 3.5 vCPU-hours and 5 s of an H100."]}}